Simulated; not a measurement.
{"formula": "Ti4V2N3S3", "space_group": "C2/c", "property": "band gap", "method": {"name": "HSE06, without phonons or spin–orbit coupling", "program": "dft", "known_error": "In our tests HSE06 left no gap in two magnets that are measured to have one of about 1 eV or more."}, "notes": ["The calculation keeps the crystal's symmetry, so it could miss a gap that needs orbitals or charges to order, or atoms to pair.", "The remaining notes are on the crystal's structure and ground state.", "r²SCAN can give a metal moments that are too large, or that the real one lacks, and can choose the wrong order."], "values": {"band_gap_eV": 0.0}, "structure": {"cell": {"a": 9.557, "b": 5.53, "c": 11.328, "beta": 106.31}, "sites": [["Ti", "8f", 0.1166, 0.0941, 0.0948], ["Ti", "8f", 0.2228, 0.0776, 0.405], ["V", "8f", 0.0468, 0.4236, 0.9064], ["N", "4c", 0.25, 0.25, 0], ["N", "8f", 0.0857, 0.2407, 0.5005], ["S", "4e", 0, 0.9087, 0.25], ["S", "8f", 0.1634, 0.4195, 0.2506]], "relaxed_in": "r²SCAN", "starting_structure": "a calculated one from the Open Quantum Materials Database"}, "ground_state": {"method": "r²SCAN", "program": "dft", "energy_above_hull_meV_per_atom": 134, "band_gap_eV": 0.0, "magnetic_order": "antiferromagnetic"}, "run_times": {"this_property": ["HSE06 single point with band energies, 2 runs (48 atoms, 16 k-points, bands at 10 k-points, spin-polarised): 6.0 to 6.1 min each on 32 vCPUs (Intel Xeon).", "PBEsol+U single point, 2 runs (48 atoms, 9 k-points, spin-polarised): 32 to 36 s each on 4 vCPUs (Intel Xeon).", "PBEsol+U search for the lowest filling of the orbitals (48 atoms, 9 k-points, spin-polarised, light settings): 22 min on 16 vCPUs (Intel Xeon).", "Together these used 12 vCPU-hours."]}}